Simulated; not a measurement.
{"formula": "Zr2O(AsO4)2", "space_group": "C2/m", "property": "large polarons", "method": {"name": "r²SCAN, by Fröhlich's model and Feynman's solution of it, from the band masses, the Born charges and the vibrations at Γ", "program": "dft", "known_error": "In our tests on six simple semiconductors and halides, the electrons' coupling lay within 20% of the value that follows from measurements in five (listed by Devreese, arXiv:cond-mat/0004497) and was half of it in CuCl (whose measured phonon we took from memory), and holes, edges of d or f bands and compounds of Pb, Bi or Po weren't tested."}, "notes": ["Spin–orbit coupling is left out. Where an edge is made of the levels of As, other than s levels, it can change that carrier's mass severalfold, and the other values change with the mass.", "Masses are in electron masses, at the polar phonons' energy from each band edge, and α is the Fröhlich coupling. The model leaves out short-range forces, which can trap a carrier whatever its α.", "Here k is in the reciprocal vectors of the cell that is given.", "The remaining notes are on the crystal's structure and ground state.", "The gap in r²SCAN is typically 20 to 30% too narrow, by our tests."], "caution": "The crystal's structure or ground state is in some doubt; see the notes after the results.", "values": {"electron_frohlich_coupling": null, "electron_polaron_binding_meV": null, "electron_polaron_mass_m_e": null, "hole_frohlich_coupling": 6.26, "hole_polaron_binding_meV": null, "hole_polaron_mass_m_e": null, "mean_longitudinal_polar_phonon_meV": 74}, "structure": {"cell": {"a": 14.041, "b": 6.864, "c": 10.437, "beta": 132.33}, "sites": [["Zr", "4i", 0.0447, 0, 0.3599], ["Zr", "4i", 0.1502, 0, 0.0946], ["As", "4i", 0.25, 0, 0.8375], ["As", "4i", 0.373, 0, 0.5437], ["O", "4i", 0.042, 0, 0.1564], ["O", "4i", 0.1115, 0, 0.6247], ["O", "4i", 0.168, 0, 0.9055], ["O", "4i", 0.2446, 0, 0.5265], ["O", "4i", 0.3221, 0, 0.3444], ["O", "8j", 0.0377, 0.3003, 0.3509], ["O", "8j", 0.1608, 0.3019, 0.0969]], "relaxed_in": "r²SCAN", "starting_structure": "a guess, made by putting other elements into another crystal's structure, and relaxing or resizing it with learned potentials"}, "ground_state": {"method": "r²SCAN", "program": "dft", "energy_above_hull_meV_per_atom": 0, "magnetic_order": "none"}, "notes_on_the_results": {"notes": ["ε∞ is 3.44 and ε₀ is 10.7, and 1/ε∞ − 1/ε₀, as a mean over directions, is 0.196. The longitudinal polar modes that screen most lie between 41 and 125 meV. One mean stands for them only roughly.", "Electrons, at a point near k = (0.8, 0.4, −0.34): the conductivity mass is 4.5, and α uses ⟨√m⟩² = 5.5. Summed over the polar modes, α is 6.42, and with a mean phonon of 74 meV the length √(ħ/2mω) is 3.1 Å. The polaron is bound by 536 meV, and its mass is 61. With the band's anisotropy, the coupling adds to the polaron's mass, to first order, as α = 8.16 would in a round band. By direction and band, the masses run from about 1.8 to 16 or more, so one mass stands for them only roughly. The polaron's binding and mass are unsure, since so strongly coupled a carrier may well trap itself and hop, which a large polaron's model doesn't describe. The conductivity mass and the polaron's mass are unsure, since they depend on how the band is interpolated and averaged between the calculated directions. None of these numbers for the electrons counts as a value, since in r²SCAN another valley at a point near k = (0.83, 0, −0.68), or a flat stretch of the band, lies within 0.05 eV of their edge, and the model leaves that out.", "Holes, at a point near k = (0.78, 0, −0.67): the conductivity mass is 4.5, and α uses ⟨√m⟩² = 5.2. Summed over the polar modes, α is 6.26, and with a mean phonon of 74 meV the length √(ħ/2mω) is 3.2 Å. The polaron is bound by 520 meV, and its mass is 59. With the band's anisotropy, the coupling adds to the polaron's mass, to first order, as α = 8.24 would in a round band. By direction and band, the masses run from about 1.9 to 15 or more, so one mass stands for them only roughly. The polaron's binding and mass count as no value, since so strongly coupled a carrier may well trap itself and hop, which a large polaron's model doesn't describe.", "Each band within 0.12 eV of an edge is calculated out to 0.4 Å⁻¹ from it, and interpolated smoothly between the calculated directions. The conductivity mass is from the carriers' mean squared speed in those bands, by Boltzmann's weights. Their kT is set to two fifths of the phonons' energy, so that a parabolic band's current would be carried at that energy.", "For the coupling and the range of masses, a band is taken as a parabola in each direction, which understates α and the polaron's mass where it flattens further out. Where it doesn't reach the phonons' energy, the parabola is fitted where it comes nearest to that, and is rough. In the coupling, a split-off band counts by its Boltzmann factor at 300 K, or is left out if it's over 0.04 eV away and flat in some direction. A polaron's mass is the conductivity mass times the factor that Feynman's whole solution gives for the ellipsoid that best fits its band.", "The remaining notes are on the crystal's structure and ground state.", "Learned potentials relaxed some other structures of this formula and put them higher, and DFT didn't calculate them, so one may still be lower."]}, "run_times": {"this_property": ["r²SCAN DFPT Γ-point phonons, permittivity and Born charges with their ground state (26 atoms, 36 k-points, further k-points of its own for the field's response): 73 s on 16 vCPUs (AMD EPYC).", "r²SCAN single point with band energies, 4 runs (26 atoms, 36 k-points): from 8 s (bands at 21 k-points) to 36 s (bands at 393 k-points) on 16 vCPUs, summing to 75 s.", "r²SCAN single point with band energies, 2 runs (26 atoms, 36 k-points, bands at 1 k-point): 11 to 13 s each on 4 vCPUs (AMD EPYC).", "Together these used 41 vCPU-minutes."]}}